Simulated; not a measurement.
{"formula": "CaLa2N2", "space_group": "Immm", "property": "relaxed structure and formation energy", "method": {"name": "r²SCAN", "program": "dft", "known_error": "On compounds other than oxides and halides in our tests, it missed measured formation enthalpies by 0.06 eV per atom and volumes by 1.6% on average. Its competing phases and elements may have used any of our builds. Put on one zero, their energies agreed within 0.13 meV per atom in nine of ten, but about one magnetic run in fifty ended in another state."}, "notes": ["A learned potential took the relaxation's first steps, and DFT finished it. No distortion of lower symmetry was looked for, except any that an order of spins or orbitals brings, so the crystal may be unstable against one.", "The hull is built from a list of measured and predicted phases of these elements, in the same method. Most of those were relaxed by a learned potential and then loosely by DFT, which in a few left the potential's cell as it was.", "The states at the Fermi level are averaged over about 0.1 eV.", "The formation energy is relative to fcc Ca, double hcp La and N₂ molecules.", "Our list of phases has no other structure of this formula, so none was compared."], "caution": "Some of these results are doubtful; see the notes after them.", "structure": {"cell": {"a": 3.662, "b": 5.413, "c": 11.102}, "sites": [["Ca", "2a", 0, 0, 0], ["La", "4i", 0, 0, 0.3158], ["N", "4j", 0.5, 0, 0.1737]], "relaxed_in": "r²SCAN", "before_relaxation": {"source": "a calculated one from the Alexandria database", "space_group": "Immm", "cell": {"a": 3.674, "b": 5.417, "c": 11.162}, "sites": [["Ca", "2a", 0, 0, 0], ["La", "4i", 0, 0, 0.3158], ["N", "4j", 0.5, 0, 0.1755]]}}, "values": {"formation_energy_eV_per_atom": -1.116, "energy_above_hull_meV_per_atom": 109, "cohesive_energy_eV_per_atom": 5.02, "band_gap_eV": 0.0, "states_at_fermi_level_per_eV_per_atom": 0.36, "unenhanced_sommerfeld_coefficient_mJ_per_K2_per_mol_of_atoms": 0.84, "density_g_per_cm3": 5.22, "volume_Å3_per_atom": 22.01, "magnetic_order": "ferromagnetic", "kind_of_order_is_decided_in_this_method": false, "net_moment_μB_per_formula_unit": 0.63, "dimensions_of_bonding": 3, "is_polar": false, "nearest_neighbours_Å": {"La–N": 2.42, "Ca–N": 2.66}, "neighbours": {"Ca": "4 N at 2.66 Å, 10 La (2 at 3.51 and 8 at 3.86 Å) and 2 Ca at 3.66 Å", "La": "4 N (2 at 2.42 and 2 at 2.71 Å, the nearest two 99° apart), 5 Ca (1 at 3.51 and 4 at 3.86 Å) and 6 La (4 at 3.58 and 2 at 3.66 Å)", "N": "4 La (2 at 2.42 and 2 at 2.71 Å) and 2 Ca at 2.66 Å"}, "lowest_mixture_of_other_formulas": [{"formula": "LaN", "space_group": "I4mm", "share_of_atoms": 0.8, "formation_energy_eV_per_atom": -1.531, "structure_is_from": "our own calculations"}, {"formula": "Ca", "share_of_atoms": 0.2}], "energy_above_that_mixture_meV_per_atom": 109}, "notes_on_the_results": {"notes": ["Through its 4 N, Ca shares edges with 2 Ca and 2 La, and corners with 12 La. Through its 4 N, La shares edges with 1 Ca and 4 La, and corners with 6 Ca and 4 La (La–N–La 99 to 175°).", "The LaN in the mixture lies 12 meV per atom below a measured form, which is in space group Fm-3m (COD 1537959).", "The magnetic order is undecided, since no order with opposed spins was tried. DFT often gives a metal weak moments that the real one lacks, so this one's may not be real."]}, "run_times": {"relaxation_and_ground_state": ["The learned potential PET-MAD, first guess at the structure, which DFT may not use (5 atoms): 13 s on 4 vCPUs (AMD EPYC).", "r²SCAN single point, 6 runs (5 atoms): from 6 s (432 k-points, light settings) to 25 s (960 k-points, spin-polarised) on 4 vCPUs, summing to 73 s.", "r²SCAN relaxation, 2 runs (5 atoms, spin-polarised): 10 s (360 k-points, 5 steps) and 27 s (960 k-points, 6 steps) on 16 vCPUs (AMD EPYC).", "r²SCAN relaxation (5 atoms, 320 k-points, 6 steps): 15 s on 4 vCPUs (AMD EPYC).", "r²SCAN single point with band energies (5 atoms, 960 k-points, bands at 327 k-points, spin-polarised): 13 s on 16 vCPUs (AMD EPYC).", "Together these used 20 vCPU-minutes."]}}